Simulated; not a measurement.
{"material": "amorphous Al₆₃Ge₂₀Si₁₇ oxide", "family": "silicate glasses and oxynitrides", "design": {"base": "Al", "second": "Si", "second_percent": 17, "third": "Ge", "third_percent": 20, "fourth": null, "fourth_percent": 0, "nitrogen": 0}, "nominal_atomic_percent": {"Al": 23.46, "Ge": 7.45, "O": 62.76, "Si": 6.33}, "method": "One cell of this glass, which learned potentials quenched from the melt and DFT then relaxed. One cell's values scatter about the glass's. Springs kept the hot anions from pairing. So fast a quench leaves more disorder than a real glass has, and the composition may really crystallise or unmix. VASP then calculated the cells in r²SCAN+rVV10 at one k-point, without spin. A cell counts as relaxed if no force is over 0.15 eV/Å. A learned potential proposes how the ions follow a strain or a field, and directions in which it slides are pinned. That can leave one cell's modulus a fifth too high. The moduli are Voigt's averages, an upper bound. Neighbours are counted within 1.32 times the cation's usual distance to its three nearest anions, and their means are over the cations. The mean bond length averages each kind of bond's median. The formation energy is from the elements' crystals and molecules, whose runs had their own cutoff and k-meshes, with no correction. The electrons' responses are plain r²SCAN's. The spectrum is of independent electrons on a finer mesh, with the empty bands raised by HSE06's shift. Tauc's line is fitted where α is 30,000 to 100,000 per cm, and no gap is given where it ends well below the cells' lowest transitions. The index is at 633 nm, from ε∞ in a finite field, with that spectrum's dispersion.", "check_against_measurements": {"summary": "Against measurements on dense films and bulk glasses of oxides and oxynitrides, this method's mean error, and its root-mean-square error in a change, were: density 1% low and 5% (45 cases); Young's modulus 18% low and 21% (29 cases); index 1% high and 3% (34 cases); dielectric constant κ 3% low and 37% (76 cases); Tauc gap 13% low and 23% (31 cases, and 1 with no value). Over amorphous materials of all sorts, they were 1% high and 2% for 50 bond lengths, and 1% high and 13% for 53 coordination numbers. No formation energy or thermal conductivity was compared.", "properties": {"density": {"bar": "met", "least_change_taken_as_resolved": "12%"}, "Young's modulus": {"bar": "missed, with an error in a change of 21% (23% among films), against a bar of 11% and 64% for predicting no change", "least_change_taken_as_resolved": "26%"}, "refractive index": {"bar": "missed, with an error in a change of 4.1% among films, against a bar of 3.5% and 19% for predicting no change", "least_change_taken_as_resolved": "7%"}, "dielectric constant κ": {"bar": "missed, with an error in a change of 37% (45% among films), against a bar of 15% and 90% for predicting no change", "least_change_taken_as_resolved": "57%"}, "Tauc gap": {"bar": "missed, with an error in a change of 23%, against a bar of 9% and 39% for predicting no change", "least_change_taken_as_resolved": "26%"}, "mean bond length": {"bar": "missed, with an error in a change of 2.7% among films, against a bar of 2% and 22% for predicting no change", "least_change_taken_as_resolved": "4%"}, "mean coordination number": {"bar": "missed, with an error in a change of 13% (15% among films), against a bar of 10% and 69% for predicting no change", "least_change_taken_as_resolved": "17%"}}}, "atoms_in_the_cell": {"Al": 24, "Ge": 8, "O": 64, "Si": 6}, "density_g_per_cm3": 3.177, "youngs_modulus_gpa": 96.601, "mean_coordination": 4.289, "mean_bond_length_angstrom": 1.768, "formation_energy_ev_per_atom": -2.799, "static_dielectric_constant": 7.135, "refractive_index": 1.634, "tauc_gap_ev": 5.137, "bulk_modulus_gpa": 61.841, "shear_modulus_gpa": 38.963, "electronic_dielectric_constant": 2.629, "hse06_gap_between_levels_at_gamma_ev": 5.011, "failures": [], "structure_from_the_learned_potential": {"cubic_cell_side_angstrom": 10.829, "positions_angstrom": {"Al": [[1.191, 8.151, 0.479], [8.392, 1.994, 4.771], [3.929, 6.141, 4.479], [9.666, 4.261, 2.72], [3.632, 9.245, 9.567], [7.208, 4.857, 3.743], [7.539, 0.56, 2.147], [6.57, 2.854, 1.105], [4.807, 3.508, 3.521], [4.804, 7.456, 7.269], [7.114, 9.799, 4.803], [5.516, 2.501, 6.361], [1.508, 0.269, 7.151], [9.584, 6.911, 8.898], [6.998, 8.392, 1.923], [7.053, 1.608, 8.455], [9.786, 1.744, 1.077], [9.86, 5.996, 5.262], [4.616, 10.545, 6.946], [8.398, 5.498, 0.677], [0.644, 5.117, 0.093], [3.29, 0.981, 4.551], [1.421, 4.757, 4.619], [2.751, 6.823, 2.119]], "Ge": [[4.624, 8.811, 4.196], [3.515, 4.079, 0.803], [5.597, 0.261, 0.281], [1.174, 8.614, 8.398], [0.364, 4.49, 7.879], [6.147, 4.259, 9.615], [3.323, 4.802, 7.297], [1.829, 9.689, 3.236]], "O": [[8.514, 3.56, 3.966], [6.417, 6.893, 7.175], [9.888, 3.466, 8.324], [2.152, 8.163, 9.848], [1.523, 2.995, 4.553], [8.687, 1.129, 8.243], [0.085, 9.658, 3.136], [8.145, 2.168, 1.553], [9.267, 0.11, 1.663], [3.662, 10.244, 3.571], [6.603, 1.318, 10.146], [2.045, 8.609, 4.605], [10.09, 1.506, 4.817], [1.539, 7.65, 6.983], [6.771, 9.968, 1.093], [0.542, 9.905, 6.322], [8.017, 6.046, 5.067], [5.619, 5.891, 9.683], [7.663, 0.437, 3.945], [4.64, 8.171, 10.55], [4.091, 10.732, 10.406], [4.507, 9.097, 7.957], [7.331, 4.175, 0.102], [10.308, 1.754, 10.295], [10.379, 8.461, 8.852], [5.591, 1.046, 7.503], [6.422, 6.942, 1.176], [1.695, 0.739, 3.676], [2.001, 3.947, 8.046], [3.533, 3.332, 2.35], [10.481, 7.599, 5.094], [4.392, 7.586, 5.518], [4.95, 3.408, 10.773], [10.013, 4.582, 0.926], [6.288, 8.841, 3.506], [6.838, 3.37, 8.358], [10.588, 9.009, 0.595], [7.152, 2.362, 5.893], [1.995, 4.009, 0.049], [3.085, 0.461, 6.254], [7.859, 8.663, 5.84], [4.154, 7.443, 3.117], [0.182, 5.717, 9.211], [8.65, 8.503, 2.381], [3.953, 5.891, 0.956], [1.298, 6.493, 1.003], [2.16, 10.106, 8.479], [6.257, 3.706, 2.609], [8.273, 5.472, 2.432], [3.72, 6.32, 7.992], [5.782, 1.285, 1.744], [5.421, 10.037, 5.451], [2.478, 5.683, 3.418], [10.671, 5.166, 3.846], [0.226, 5.027, 6.217], [2.887, 5.183, 5.639], [8.625, 6.628, 10.261], [10.706, 2.513, 2.459], [9.037, 6.621, 7.236], [5.343, 5.037, 4.358], [4.539, 2.222, 4.743], [4.595, 3.67, 7.235], [0.521, 1.442, 7.842], [2.265, 8.655, 1.818]], "Si": [[0.831, 8.441, 5.707], [0.488, 1.943, 3.902], [9.856, 9.44, 1.933], [10.054, 1.855, 8.693], [7.749, 7.13, 6.351], [5.189, 6.764, 0.156]]}}, "structure_relaxed_by_dft": {"cubic_cell_side_angstrom": 10.817, "positions_angstrom": {"Al": [[1.197, 8.137, 0.475], [8.387, 1.99, 4.76], [3.924, 6.138, 4.479], [9.65, 4.258, 2.71], [3.616, 9.241, 9.554], [7.199, 4.853, 3.739], [7.536, 0.557, 2.141], [6.562, 2.855, 1.108], [4.806, 3.509, 3.527], [4.794, 7.459, 7.272], [7.113, 9.784, 4.795], [5.523, 2.529, 6.378], [1.511, 0.277, 7.135], [9.565, 6.921, 8.897], [6.998, 8.364, 1.921], [7.049, 1.579, 8.456], [9.779, 1.741, 1.075], [9.848, 5.985, 5.24], [4.612, 10.544, 6.934], [8.373, 5.498, 0.676], [0.637, 5.11, 0.094], [3.3, 0.995, 4.536], [1.422, 4.759, 4.617], [2.755, 6.814, 2.116]], "Ge": [[4.622, 8.803, 4.195], [3.506, 4.057, 0.803], [5.577, 0.246, 0.298], [1.159, 8.616, 8.378], [0.345, 4.492, 7.871], [6.133, 4.233, 9.586], [3.31, 4.815, 7.306], [1.854, 9.696, 3.217]], "O": [[8.506, 3.557, 3.956], [6.405, 6.888, 7.174], [9.86, 3.464, 8.33], [2.141, 8.154, 9.826], [1.526, 2.997, 4.558], [8.685, 1.107, 8.239], [0.106, 9.651, 3.12], [8.14, 2.169, 1.544], [9.261, 0.11, 1.658], [3.674, 10.248, 3.556], [6.587, 1.29, 10.138], [2.057, 8.608, 4.592], [10.084, 1.506, 4.816], [1.537, 7.641, 6.97], [6.763, 9.944, 1.102], [0.545, 9.898, 6.308], [8.007, 6.034, 5.065], [5.603, 5.866, 9.663], [7.666, 0.433, 3.939], [4.631, 8.157, 10.522], [4.053, 10.71, 10.438], [4.504, 9.101, 7.949], [7.319, 4.169, 0.094], [10.314, 1.741, 10.284], [10.344, 8.476, 8.821], [5.583, 1.056, 7.498], [6.411, 6.92, 1.17], [1.703, 0.75, 3.667], [1.986, 3.951, 8.05], [3.533, 3.31, 2.356], [10.481, 7.581, 5.075], [4.387, 7.574, 5.524], [4.946, 3.387, 10.763], [9.992, 4.574, 0.918], [6.292, 8.819, 3.504], [6.846, 3.339, 8.337], [10.576, 8.985, 0.586], [7.146, 2.362, 5.877], [1.978, 3.99, 0.053], [3.084, 0.462, 6.235], [7.859, 8.653, 5.838], [4.154, 7.43, 3.116], [0.169, 5.722, 9.211], [8.647, 8.492, 2.387], [3.945, 5.875, 0.95], [1.3, 6.48, 1.004], [2.156, 10.107, 8.467], [6.248, 3.713, 2.603], [8.26, 5.474, 2.429], [3.699, 6.336, 8.001], [5.784, 1.284, 1.75], [5.423, 10.028, 5.448], [2.473, 5.675, 3.416], [10.663, 5.156, 3.83], [0.217, 5.015, 6.202], [2.883, 5.18, 5.64], [8.607, 6.646, 10.264], [10.696, 2.512, 2.455], [9.028, 6.604, 7.236], [5.342, 5.035, 4.365], [4.539, 2.24, 4.761], [4.597, 3.69, 7.269], [0.527, 1.459, 7.821], [2.279, 8.639, 1.805]], "Si": [[0.839, 8.434, 5.687], [0.494, 1.946, 3.899], [9.851, 9.427, 1.928], [10.048, 1.848, 8.685], [7.74, 7.12, 6.35], [5.176, 6.747, 0.144]]}}, "run_times": ["melt and quench on the learned potential PET-MAD-S 1.6 (with VASP's single points, to correct its pressure), 6 runs (102 atoms): 2,890 to 13,043 s each on 4 vCPUs (AMD EPYC, Intel Xeon).", "r²SCAN+rVV10 relaxation in VASP, 6 runs (102 atoms): 389 to 1,115 s each on 16 vCPUs (AMD EPYC, Intel Xeon).", "r²SCAN response to a field in VASP, 4 runs (102 atoms): 1,185 to 2,141 s each on 16 vCPUs (AMD EPYC).", "r²SCAN+rVV10 force constants in VASP, 4 runs (102 atoms): 765 to 1,463 s each on 16 vCPUs (AMD EPYC, Intel Xeon).", "r²SCAN+rVV10 elastic constants in VASP, 6 runs (102 atoms): 1,446 to 2,728 s each on 16 vCPUs (AMD EPYC, Intel Xeon).", "HSE06 levels in VASP, 4 runs (102 atoms): 139 to 187 s each on 16 vCPUs (AMD EPYC, Intel Xeon).", "r²SCAN optical spectrum in VASP, 4 runs (102 atoms): 473 to 659 s each on 16 vCPUs (AMD EPYC, Intel Xeon)."]}